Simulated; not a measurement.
{"formula": "SrAgSF", "space_group": "P4/nmm", "property": "electric field gradients and quadrupole couplings", "method": {"name": "r²SCAN", "program": "dft", "known_error": "In our tests on 74 crystals, 83 quadrupole couplings of various elements lay typically 10% from the measured ones, and within 25% four times in five, though small ones can be far off."}, "notes": ["The gradients are for atoms at rest. Vzz is the tensor's principal value of largest size. A coupling is the size of eQVzz/h, for the isotope's tabulated quadrupole moment Q (Stone, IAEA, INDC(NDS)-0833, 2021).", "The remaining notes are on the crystal's structure and ground state.", "r²SCAN puts Cu's and Ag's filled d levels too high, so such a compound's gap is typically 0.6 to 1.1 eV too narrow, and can close."], "structure": {"origin_choice": 2, "cell": {"a": 4.065, "c": 9.12}, "sites": [["Ag", "2a", 0.75, 0.25, 0], ["Sr", "2c", 0.25, 0.25, 0.345], ["S", "2c", 0.25, 0.25, 0.8066], ["F", "2b", 0.75, 0.25, 0.5]], "relaxed_in": "r²SCAN", "starting_structure": "a calculated one from the Materials Project"}, "values": {"sites": {"Ag": {"Vzz_1e21_V_per_m2": -1.47, "asymmetry": 0.0}, "Sr": {"Vzz_1e21_V_per_m2": 2.36, "asymmetry": 0.0, "isotope": "87Sr", "quadrupole_coupling_size_MHz": 17.4, "highest_NQR_line_MHz": 2.91}, "S": {"Vzz_1e21_V_per_m2": 3.7, "asymmetry": 0.0, "Vzz_axis": "along c", "isotope": "33S", "quadrupole_coupling_size_MHz": 6.21, "highest_NQR_line_MHz": 3.11}, "F": {"Vzz_1e21_V_per_m2": 0.66, "asymmetry": 0.0}}}, "ground_state": {"method": "r²SCAN", "program": "dft", "energy_above_hull_meV_per_atom": 0, "magnetic_order": "none"}, "notes_on_the_results": {"notes": ["By Löwdin's projections, S's p orbital along the axis of Vzz holds 1.60 electrons, and the two across it 1.66 each on average. These counts move charge from anions to cations, so they compare only between sites with like neighbours, and to about 0.03 electron. So small an imbalance says little about the gradient."]}, "run_times": {"this_property": ["r²SCAN single point with electric field gradients (8 atoms, 256 k-points): 5 s on 4 vCPUs (AMD EPYC).", "r²SCAN single point (8 atoms, 256 k-points): 7 s on 4 vCPUs (AMD EPYC).", "Together these used 48 vCPU-seconds."]}}